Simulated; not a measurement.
{"formula": "Na2Cd(SO4)2", "space_group": "C2/c", "property": "Seebeck coefficient against doping and temperature", "of": {"carriers": "electrons"}, "method": {"name": "Boltzmann equation at a constant relaxation time, on r²SCAN's bands with spin–orbit coupling", "program": "The DFT code and BoltzTraP2 26.3.1", "known_error": "In our only tests with gaps over 1 eV in r²SCAN, on three oxides and TiCoSb, whose gaps reach 2.2 eV, it fell short of all 14 measured coefficients, typically by a third."}, "notes": ["BoltzTraP2 interpolated the bands from 153 k-points that symmetry leaves distinct, and misses further points near the edges by about 2 meV.", "Each mass is that of one parabolic band with as many electrons and the same conductivity or Seebeck coefficient.", "The values without an axis are for grains of all orientations side by side. In so low a symmetry the axes are the conductivity's principal ones, which are found anew at each doping and temperature.", "While one sign of carrier conducts, the coefficient depends on how the relaxation time changes with energy, and not on its length. The second set of values has scattering in proportion to the density of states, which in doped crystals missed measurements by more, nearly always falling short, and sometimes had the wrong sign.", "The highest power factor is sought among the dopings of 10¹⁷ to 10²¹ per cm³ that give the coefficient the carriers' own sign, and leave the Fermi level within 0.5 eV of the gap.", "Doping only moves the Fermi level in the static crystal's bands, which is crude at 10²¹ per cm³. Phonon drag and polarons are left out, and whether the crystal can be so doped or so heated isn't calculated.", "The remaining notes are on the crystal's structure and ground state.", "The gap in r²SCAN is typically 20 to 30% too narrow, by our tests."], "caution": "Some of these results are doubtful; see the notes after them.", "structure": {"cell": {"a": 10.005, "b": 8.211, "c": 8.606, "beta": 113.86}, "sites": [["Na", "8f", 0.1379, 0.0551, 0.436], ["Cd", "4e", 0, 0.5657, 0.25], ["S", "8f", 0.1895, 0.2866, 0.1883], ["O", "8f", 0.1157, 0.1283, 0.1336], ["O", "8f", 0.1363, 0.4106, 0.0524], ["O", "8f", 0.1497, 0.2288, 0.7527], ["O", "8f", 0.1587, 0.3461, 0.3348]], "relaxed_in": "r²SCAN", "starting_structure": "a measured one from the Crystallography Open Database"}, "values": {"net_doping_per_cm3": [1e+18, 1e+19, 1e+20, 1e+21], "seebeck_coefficient_microvolt_per_K": {"300 K": [-421, -229, -77, null], "600 K": [-512, -316, -138, null], "900 K": [-566, -368, -182, null]}, "seebeck_coefficient_with_scattering_by_density_of_states_microvolt_per_K": {"300 K": [-371, -184, -49, null], "600 K": [-461, -266, -96, null], "900 K": [-512, -315, -133, null]}, "seebeck_coefficient_by_axis_microvolt_per_K": {"best conducting": {"300 K": [-422, -230, -78, null], "600 K": [-513, -317, -140, null], "900 K": [-568, -371, -186, null]}, "second": {"300 K": [-421, -229, -77, null], "600 K": [-511, -315, -137, null], "900 K": [-564, -367, -180, null]}, "third": {"300 K": [-420, -228, -76, null], "600 K": [-510, -314, -136, null], "900 K": [-563, -366, -180, null]}}, "conductivity_over_relaxation_time_1e18_per_ohm_m_s": {"300 K": [0.049, 0.49, 4.6, null], "600 K": [0.047, 0.47, 4.5, null], "900 K": [0.045, 0.45, 4.3, null]}, "conductivity_over_relaxation_time_by_axis_1e18_per_ohm_m_s": {"best conducting": {"300 K": [0.06, 0.6, 5.7, null], "600 K": [0.058, 0.58, 5.6, null], "900 K": [0.056, 0.56, 5.4, null]}, "second": {"300 K": [0.044, 0.43, 4.1, null], "600 K": [0.042, 0.41, 4.0, null], "900 K": [0.04, 0.39, 3.8, null]}, "third": {"300 K": [0.043, 0.43, 4.1, null], "600 K": [0.041, 0.41, 3.9, null], "900 K": [0.039, 0.39, 3.7, null]}}, "fermi_level_above_the_conduction_band_bottom_eV": {"300 K": [-0.06, 0.01, 0.13, null], "600 K": [-0.18, -0.05, 0.11, null], "900 K": [-0.32, -0.13, 0.08, null]}, "conductivity_mass_in_electron_masses": {"300 K": [0.58, 0.58, 0.61, null], "600 K": [0.6, 0.6, 0.63, null], "900 K": [0.63, 0.63, 0.65, null]}, "seebeck_mass_in_electron_masses": {"300 K": [0.57, 0.57, 0.58, null], "600 K": [0.58, 0.58, 0.58, null], "900 K": [0.58, 0.58, 0.59, null]}, "highest_power_factor_over_relaxation_time_1e10_W_per_m_K2_s": {"300 K": 3.1, "600 K": 8.5, "900 K": 15}, "doping_at_that_power_factor_per_cm3": {"300 K": 4e+19, "600 K": 1e+20, "900 K": 2e+20}, "seebeck_coefficient_at_that_power_factor_microvolt_per_K": {"300 K": -131, "600 K": -135, "900 K": -142}, "gap_of_these_bands_eV": 4.79}, "ground_state": {"method": "r²SCAN", "program": "dft", "energy_above_hull_meV_per_atom": 0, "magnetic_order": "none"}, "notes_on_the_results": {"notes": ["The bands have a gap of 4.79 eV, against a gap of 4.79 eV without spin–orbit coupling.", "Within 0.3 eV of their bottom, the conduction bands have minima at Γ (one valley).", "A null Seebeck coefficient at one doping is where the Fermi level would lie over 0.5 eV beyond the gap, which wasn't calculated."]}, "run_times": {"this_property": ["r²SCAN+SOC single point with band energies, 3 runs (26 atoms, 32 k-points): from 33 s (bands at 44 k-points) to 2.0 min (bands at 113 k-points) on 16 vCPUs, summing to 3.3 min.", "BoltzTraP2, band interpolation and Boltzmann transport (26 atoms, 14 bands, 153 irreducible k-points): 5 s on 4 vCPUs (AMD EPYC).", "BoltzTraP2, band interpolation and search for valleys (26 atoms, 14 bands, 153 irreducible k-points): 2 s on 4 vCPUs (AMD EPYC).", "Together these used 53 vCPU-minutes."]}}